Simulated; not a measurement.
{"what": "One Ar atom of 50 eV hits bare Cu(111), at 30° from the normal, as an ion from a plasma would", "aimed_at": "point 1 of an evenly scattered sequence, travelling at 198° from the x axis", "series": "Other records change one of the energy, the projectile, the angle, the aim and the surface.", "method": "Born–Oppenheimer dynamics on r²SCAN forces from plane-wave PAW DFT in VASP, at a cutoff of 400 eV, with the PAW files Cu and Ar_GW, the Γ point, Gaussian smearing of 0.2 eV and no dipole correction. Our script moved the atoms by velocity Verlet, with a varying time step. The slab was relaxed in r²SCAN, to forces of 0.03 eV/Å, and starts at rest, with no thermal or zero-point motion. The Ar arrives as a neutral atom with 50 eV far from the surface, and stands for an ion that has been neutralised on its way in. The atoms at the slab's back are on weak springs, with friction and a mass of at least 16 daltons, so that they take up the shock as a deep solid would. Atoms over 5.2 Å to the side of the first contact have a weaker friction, which takes up what would have spread sideways, unless the projectile has touched them or they're off their sites. Spin-polarised states are tried as atoms come loose, but only for H and for those with two or more unpaired electrons when free, and not always for fast ones, which can be taken out from 1 Å beyond a bond's length. If a trial's state is lower, and the atom or group that gains the moment is loose, that gets the difference back as motion, having been pulled back by too high a state. Otherwise the difference is lost. Whatever comes clear of the slab is taken out of the cell, and its energy is corrected for the rest of its way by calculating it and the slab apart. The run ends 60 fs after the last atom had 1 eV or was on its way out, or at a limit of time or steps. It goes on for up to 510 fs after the hardest collision while a halogen, or a projectile heavier than He, is driven in and most of the energy is potential, since it may then rebound. If a bond has changed, an atom other than H is over 2 Å from its place, or the slab has gained or lost an atom, it's then relaxed with its back held, which is a sudden quench.", "surface": "The slab was cut from the bulk crystal, with 5 atomic layers. The lowest 2 are held at the bulk's places. For this impact it was repeated sideways, to 2.58 times the area. The cell is Cu₁₅₅, over 170 Å², and 8.2 Å thick. Here only 31 atoms count as its back, and the rest are free.", "known_errors": "This is one trajectory, and no yield or mean. The first collision changes smoothly with the aim and the energy, but what leaves and what damage stays can change wholly with a shift of a few tenths of an Å, as a real surface's vibrations would bring. The surface is undamaged, where one under a plasma is soon disordered. The electrons stay in their ground state, so an ion's neutralisation energy and any heating of the electrons are left out. The usual cells' sizes and frictions were tested with the learned potential NEP89 and a ZBL repulsion, on 780 impacts of Ar at 25 to 75 eV on 13 surfaces, against cells of about 800 to 1,500 atoms, which for the amorphous ones were wider but no deeper. The projectile's fate was the same in 97%, and the energy that it kept differed by a mean 0.4% of the impact's. Where either cell lost an atom off its top, both lost as many in about 70%. The counts of broken bonds differed by 28% of their mean. In r²SCAN this method passed our check against measured scattering and trapping of noble gases on Pt and W, which doesn't test damage or sputtering. For Xe of 4 to 14 eV on Pt(111), the 89 of 96 trajectories that left at the measured angles lost a mean 47% of their energy, against 53% measured at 800 K (Rettner, Barker and Bethune, Phys. Rev. Lett. 67, 2183 (1991), read off a later replot). Their mean error was 11% of the loss, and 34% of its larger changes, of which 94% had the right sign. That met the mark that we had set beforehand. Of He atoms of 8, 15 and 25 eV on W(100), in a narrower cell of 64 atoms with the c(2×2) reconstruction, 0 of 32, 4 of 32, 9 of 32 weren't reflected, which a thin slab and a short run overstate, against 1%, 6%, 20% measured (van Gorkum and Kornelsen, Radiat. Eff. 52, 25 (1980)). That met the mark that we had set beforehand.", "depths": "Depths count down from the host's top, which is the highest atom of its own elements in the slab at rest, outside any loose molecule, and are negative above that. Bonds are judged by distance.", "first_atoms_near_the_line_of_flight_in_r²SCAN": [{"atom": "Cu", "depth_Å": 0.0, "off_the_line_by_Å": 0.44, "bonded_to": "9 Cu", "its_shortest_bond_Å": 2.51, "Bader_charge_e": -0.03}, {"atom": "Cu", "depth_Å": 0.0, "off_the_line_by_Å": 1.77, "bonded_to": "9 Cu", "its_shortest_bond_Å": 2.51, "Bader_charge_e": -0.03}, {"atom": "Cu", "depth_Å": 2.08, "off_the_line_by_Å": 0.94, "bonded_to": "12 Cu", "its_shortest_bond_Å": 2.51, "Bader_charge_e": 0.03}, {"atom": "Cu", "depth_Å": 2.08, "off_the_line_by_Å": 1.99, "bonded_to": "12 Cu", "its_shortest_bond_Å": 2.51, "Bader_charge_e": 0.03}], "outcome_in_r²SCAN": "The Ar is reflected, and keeps 13.74 eV (27.5% of its energy). Nothing else leaves within 214 fs. Once relaxed, atoms of the slab that have moved by over 1 Å: 4 Cu (the deepest began 2.1 Å beneath the host's top), of which 3 took a like atom's place. The furthest move is 2.50 Å. Bonds between its remaining atoms that are broken: 22 Cu–Cu. New ones: 16 Cu–Cu (2.51 to 2.59 Å).", "the_trajectory_in_r²SCAN": {"fs": 214, "steps": 94, "the_projectile's_greatest_depth_Å": -1.09, "its_closest_approaches_Å": {"Cu": 1.26}, "what_came_clear": [{"what": "Ar", "through": "the top", "clear_after_fs": 90, "kinetic_energy_far_away_eV": 13.74, "degrees_from_the_normal": 50, "turned_by_degrees": 102, "cost_of_the_rest_of_its_way_when_taken_out_eV": 0.02}], "greatest_kinetic_energy_of_one_of_the_slab's_atoms_eV": {"Cu": {"in_the_trajectory": 32.44, "from_a_head-on_collision_of_two_free_atoms": 47.4}}, "where_the_energy_is_at_the_end_eV": {"the_motion_of_all_that_left": 13.74, "the_motion_of_all_that_stayed": 9.38, "potential_energy": 13.22, "taken_up_by_friction": 13.5, "lost_by_the_total's_error": 0.17}, "some_steps": {"columns": ["fs", "the projectile's depth, Å", "its kinetic energy, eV", "its nearest atom, Å", "the slab's kinetic energy, eV", "the potential energy, eV"], "rows": [[0.8, -3.9, 50.02, "Cu 4.02", 0.0, -0.03], [5.0, -3.33, 49.96, "Cu 3.55", 0.0, -0.02], [9.2, -2.77, 49.81, "Cu 3.00", 0.0, 0.11], [13.4, -2.21, 49.2, "Cu 2.36", 0.0, 0.69], [17.7, -1.65, 45.61, "Cu 1.74", 0.04, 4.15], [22.5, -1.15, 15.4, "Cu 1.26", 7.2, 27.6], [23.6, -1.1, 10.03, "Cu 1.27", 13.5, 26.62], [32.6, -1.33, 12.44, "Cu 2.40", 29.33, 8.23], [48.4, -2.06, 13.3, "Cu 2.40", 26.07, 10.64], [64.5, -2.88, 13.68, "Cu 3.08", 19.72, 16.64], [72.5, -3.3, 13.74, "Cu 3.56", 20.13, 16.14], [88.5, -4.14, 13.76, "Cu 4.32", 17.15, 18.95], [130.2, null, null, null, 10.76, 19.76], [213.9, null, null, null, 9.38, 13.22]]}}, "the_hardest_collision": {"about": "The step with the greatest force on the projectile, before anything had left. Its potential energy counts from the slab at rest and the projectile far away, and is a single point in each method on r²SCAN's structures. ", "fs": 22.5, "depth_Å": -1.15, "nearest_atom": "Cu", "distance_Å": 1.26, "r²SCAN_force_eV_per_Å": 117.0, "the_projectile's_kinetic_energy_eV": 15.4, "potential_energy_eV": {"r²SCAN": 27.61, "r²SCAN+rVV10": 27.4, "PBEsol": 26.79, "RPBE": 28.59}, "the_methods'_spread": "1.80 eV, which is 4% of the impact's energy", "potential_energy_in_tests_eV": {"r²SCAN with a cutoff of 600 eV": 27.49}}, "afterwards": {"about": "The slab was relaxed in r²SCAN to forces of 0.06 eV/Å, which can leave a few tenths of an eV of strain. The lasting energy is that of this slab, and of each atom or group that was taken out, relaxed and at rest, over the untouched slab's and the free projectile's. The other methods' are single points on r²SCAN's structures. One k-point couples the damage to its periodic images, so each method's value includes +0.20 eV, by which a shifted 2×2 mesh changes r²SCAN's on the same structures. Each atom's places are those of its periodic image that began nearest the first contact, which needn't be the one that was pushed.", "lasting_energy_eV (negative is downhill)": {"r²SCAN": 1.82, "r²SCAN+rVV10": 1.91, "PBEsol": 1.93, "RPBE": 1.32}, "methods_on_its_sign": "they agree", "starting_places_with_no_like_atom_within_1_Å": "1 Cu", "the_furthest_moves_of_over_1_Å": ["Cu from -1.44 3.74 -2.08 to -0.76 4.95 0.00", "Cu from -1.44 1.22 -2.08 to -1.45 3.72 -2.07", "Cu from -0.71 -0.04 0.00 to -1.44 1.19 -2.02", "Cu from -0.71 4.99 0.00 to -0.02 6.18 1.87"]}, "starting_structure": {"about": "36 atoms at and beneath the first contact, relaxed in r²SCAN. All places are in Cartesian Å, with x and y from the aim, and z from the host's top. The line of flight crosses x = y = 0 at z = 2.00.", "cell": [[13.081, 5.035, 0.0], [-10.901, 8.811, 0.0], [0.0, 0.0, 22.2]], "atoms": ["Cu -0.71 -0.04 0.00", "Cu 1.46 1.22 0.00", "Cu 1.47 -1.31 0.00", "Cu -0.72 2.47 0.00", "Cu -0.72 -2.56 0.00", "Cu 3.65 -0.04 0.00", "Cu -2.90 1.22 0.00", "Cu -2.89 -1.30 0.00", "Cu 1.47 3.74 0.00", "Cu 3.65 2.48 0.00", "Cu 1.47 -3.82 0.00", "Cu 3.65 -2.56 0.00", "Cu -2.90 3.74 0.00", "Cu -0.71 4.99 0.00", "Cu -2.89 -3.82 0.00", "Cu 0.74 -0.04 -2.08", "Cu -1.44 1.22 -2.08", "Cu -1.44 -1.30 -2.08", "Cu 0.74 2.48 -2.08", "Cu 0.74 -2.56 -2.08", "Cu 2.92 1.22 -2.08", "Cu 2.92 -1.30 -2.08", "Cu -3.61 -0.04 -2.08", "Cu -1.44 3.74 -2.08", "Cu -1.44 -3.82 -2.08", "Cu 2.92 3.74 -2.08", "Cu -3.62 2.47 -2.08", "Cu 2.92 -3.82 -2.08", "Cu 5.10 -0.04 -2.08", "Cu -3.63 -2.56 -2.08", "Cu 0.01 1.22 -4.16", "Cu 0.01 -1.30 -4.15", "Cu 2.20 -0.04 -4.16", "Cu -2.17 -0.04 -4.16", "Cu 2.19 2.48 -4.15", "Cu 2.19 -2.56 -4.16"]}, "run_times": ["r²SCAN relaxation in VASP (155 atoms): 2,697 s on 32 vCPUs (Intel Xeon).", "single points of a free atom or molecule in VASP, in several spin states (r²SCAN), 2 runs (1 atoms): 32 to 34 s each on 16 vCPUs (AMD EPYC, Intel Xeon).", "a leg of a r²SCAN trajectory in VASP, 2 runs (156 atoms): 2,681 to 12,117 s each on 32 vCPUs (AMD EPYC).", "r²SCAN relaxation in VASP, after an impact (155 atoms): 5,537 s on 32 vCPUs (AMD EPYC).", "single points in VASP (r²SCAN, r²SCAN+rVV10, PBEsol, RPBE), 3 runs (155 to 156 atoms): 1,324 to 1,687 s each on 32 vCPUs (AMD EPYC, Intel Xeon).", "single points of a free atom or molecule in VASP, in several spin states (r²SCAN, r²SCAN+rVV10, PBEsol, RPBE) (1 atoms): 54 s on 16 vCPUs (AMD EPYC).", "single point in VASP (r²SCAN), 4 runs (155 to 156 atoms): 721 to 3,112 s each on 32 vCPUs (AMD EPYC, Intel Xeon).", "r²SCAN single point in VASP, with Bader's charges by critic2 (155 atoms): 992 s on 32 vCPUs (Intel Xeon)."]}